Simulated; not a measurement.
{"formula": "Cs2NiAuO4", "space_group": "Fdd2", "property": "relaxed structure and formation energy", "method": {"name": "r²SCAN+U+rVV10 (U = 2.4 eV on Ni)", "program": "our DFT code", "known_error": "On oxides and halides with a U in our tests, it missed measured formation enthalpies by 0.03 eV per atom and volumes by 2% on average. Its competing phases and elements may have used any of our builds. Put on one zero, their energies agreed within 0.13 meV per atom in nine of ten, but about one magnetic run in fifty ended in another state."}, "notes": ["A learned potential took the relaxation's first steps, and DFT finished it. No distortion of lower symmetry was looked for, except any that an order of spins or orbitals brings, so the crystal may be unstable against one.", "The values with spin–orbit coupling rest on a further run, with no atom moved and the spins started along c. All the others leave it out. In our tests on six compounds, our DFT code and VASP differed by 0.01 eV per atom on average in the coupling's effect on the formation energy.", "The hull is built from a list of measured and predicted phases of these elements, in the same method. Most of those were relaxed by a learned potential and then loosely by DFT, which in a few left the potential's cell as it was.", "The energies of the metals with a U, and of O₂, F₂ and Cl₂, each have a shift that is fitted to measured formation enthalpies.", "A label such as Cs1 counts that element's sites, in the structure's order.", "The formation energy is relative to bcc Cs, Ni's fitted energy, fcc Au and O₂'s fitted energy.", "Our list of phases has no other structure of this formula, so none was compared.", "Its gap is called direct or indirect in the zone of the magnetic cell, which is twice as large as the crystal's primitive cell and folds its bands.", "In our tests on oxides, the gap in r²SCAN with a U missed measured ones by 0.5 eV on average, and was about as often too wide as too narrow.", "r²SCAN+U+rVV10 can choose the wrong magnetic order, or give one to a crystal that really has none.", "With a U, an order of the d orbitals can distort a crystal far more than it really does."], "caution": "Some of these results are doubtful; see the notes after them.", "structure": {"cell": {"a": 5.703, "b": 13.971, "c": 19.517}, "sites": [["Cs", "8a", 0, 0, 0], ["Cs", "8a", 0, 0, 0.3326], ["Ni", "8a", 0, 0, 0.1656], ["Au", "8a", 0, 0, 0.6665], ["O", "16b", 0.0178, 0.342, 0.4137], ["O", "16b", 0.0246, 0.1619, 0.4188]], "relaxed_in": "r²SCAN+U+rVV10 (U = 2.4 eV on Ni)", "before_relaxation": {"source": "a calculated one from the Alexandria database", "space_group": "Fddd", "origin_choice": 2, "cell": {"a": 5.786, "b": 14.207, "c": 20.265}, "sites": [["Cs", "16g", 0.125, 0.125, 0.2928], ["Ni", "8a", 0.125, 0.125, 0.125], ["Au", "8b", 0.125, 0.125, 0.625], ["O", "32h", 0.1017, 0.285, 0.3764]]}}, "values": {"formation_energy_eV_per_atom": -0.984, "energy_above_hull_meV_per_atom": 109, "band_gap_eV": 1.13, "gap_is_direct": false, "least_direct_gap_eV": 1.17, "density_g_per_cm3": 5.0, "volume_Å3_per_atom": 24.3, "magnetic_order": "antiferromagnetic", "kind_of_order_is_decided_in_this_method": true, "net_moment_μB_per_formula_unit": 0.0, "formation_energy_with_spin_orbit_eV_per_atom": -0.997, "band_gap_with_spin_orbit_eV": 1.09, "dimensions_of_bonding": 3, "is_polar": false, "nearest_neighbours_Å": {"Ni–O": 1.78, "Au–O": 1.99, "Cs–O": 2.78}, "neighbours": {"Cs1": "6 O (2 at 2.78, 2 at 3.69 and 2 at 3.75 Å, the nearest two 105° apart) and 1 Ni at 3.23 Å [2 more O at 3.87 Å]", "Cs2": "4 O (2 at 2.82 and 2 at 3.66 Å, the nearest two 107° apart) and 1 Ni at 3.26 Å [CsO₄, with angles of 58, 106, 107 and 141°; 4 more O at 3.78 to 3.87 Å]", "Ni": "4 O (2 at 1.78 and 2 at 1.85 Å) [NiO₄ square]", "Au": "4 O (2 at 1.99 and 2 at 2.00 Å) [AuO₄ square, angles 78 to 102°]", "O1": "1 Ni at 1.85 Å, 1 Au at 2.00 Å (Ni–O–Au 96°) and 4 Cs (1 at 2.78 and 3 at 3.69 to 3.87 Å)", "O2": "1 Ni at 1.78 Å, 1 Au at 1.99 Å (Ni–O–Au 98°) and 3 Cs (1 at 2.82, 1 at 3.66 and 1 at 3.75 Å)"}, "shortest_distances_of_other_pairs_Å": {"Ni–Au": 2.85}, "lowest_mixture_of_other_formulas": [{"formula": "Cs3Au2O4", "space_group": "C2", "share_of_atoms": 0.562, "formation_energy_eV_per_atom": -1.046, "structure_is_by_analogy": true}, {"formula": "NiO", "space_group": "Fm-3m", "share_of_atoms": 0.25, "formation_energy_eV_per_atom": -1.23, "structure_is_from": "the Materials Project"}, {"formula": "CsO2", "space_group": "C2/c", "share_of_atoms": 0.188, "formation_energy_eV_per_atom": -1.053, "structure_is_from": "our own calculations"}], "energy_above_that_mixture_meV_per_atom": 109}, "notes_on_the_results": {"notes": ["The crystal's structure is within 0.1 Å of space group Fddd.", "The crystal's relaxation began in space group Fddd with 16 atoms in the primitive cell, and didn't keep that symmetry.", "Through its 4 O, Ni shares edges with 2 Au. Through its 4 O, Au shares edges with 2 Ni. That count leaves out Cs.", "Occupations of the d shells' natural orbitals, out of 1 for each spin, with U = 2.4 eV on Ni: Ni, majority 1.00 × 3, 0.96, 0.56 and minority 1.00 × 2, 0.96, 0.44, 0.30.", "The electrons with a U may settle in several states, and this is the lowest that a search found in this cell. The orbitals with a U have less symmetry than the starting structure, and the atoms were free to follow."]}, "run_times": {"relaxation_and_ground_state": ["The learned potential PET-OMat, first guess at the structure, which DFT may not use (16 atoms): 5 s on 4 vCPUs (AMD EPYC).", "Our DFT code, r²SCAN+U+rVV10 single point, 9 runs (16 atoms, 24 k-points): from 18 s (light settings) to 45 s (spin-polarised) on 4 vCPUs (Intel Xeon), summing to 5.2 min.", "Our DFT code, r²SCAN+U+rVV10 single point, 12 runs (spin-polarised, light settings): from 10 s (16 atoms, 80 k-points) to 2.4 min (32 atoms, 48 k-points) on 16 vCPUs, summing to 8.4 min.", "Our DFT code, r²SCAN+U+rVV10 search for the lowest filling of the orbitals, 3 runs (16 atoms, 12 k-points, spin-polarised, light settings): 2.3 to 10 min each on 4 vCPUs (Intel Xeon), summing to 17 min.", "Our DFT code, r²SCAN+U+rVV10 search for the lowest filling of the orbitals (32 atoms, 6 k-points, spin-polarised, light settings): 36 s on 16 vCPUs (Intel Xeon).", "Our DFT code, r²SCAN+U+rVV10 relaxation, 6 runs (spin-polarised): from 22 s (16 atoms, 24 k-points, 2 steps) to 3.0 min (32 atoms, 80 k-points, 3 steps) on 16 vCPUs (Intel Xeon), summing to 6.7 min.", "Our DFT code, r²SCAN+U+rVV10 single point with band energies, 3 runs (32 atoms, spin-polarised): from 48 s (12 k-points, bands at 11 k-points) to 5.7 min (80 k-points, bands at 65 k-points) on 16 vCPUs (Intel Xeon), summing to 9.7 min.", "Our DFT code, r²SCAN+U+rVV10+SOC single point with band energies (32 atoms, 12 k-points, bands at 11 k-points): 1.8 min on 16 vCPUs (Intel Xeon).", "Together these used 8.7 vCPU-hours."]}}